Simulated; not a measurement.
{"formula": "Ba4HfO6", "space_group": "R-3c", "property": "infrared spectrum", "method": {"name": "r²SCAN, from the harmonic vibrations at Γ and the Born charges", "program": "dft", "known_error": "In our tests of r²SCAN on 200 measured infrared and Raman lines of 41 crystals, half of the frequencies were within 1.6% and nine in ten within 7%, soft ones worst, but no intensity was compared with a measurement."}, "notes": ["By symmetry, the optical modes are 4A1g + 10Eg, seen in Raman spectra alone; 6A2u + 11Eu, seen in infrared spectra alone; and 5A1u + 6A2g, seen in neither.", "Only a few kinds of bond are examined in naming a mode's motion, so it may also stretch others.", "The lines are at their harmonic, transverse frequencies. Stability away from Γ wasn't calculated. Intensities are areas, averaged over directions and for a mole of the formula as it's written. A relative one has the largest as 100, and is null where symmetry forbids the line. Brackets give the direction of the field that is absorbed. Only the main shares of the kinetic energy are given.", "The values leave out spin–orbit coupling.", "The remaining notes are on the crystal's structure and ground state.", "The gap in r²SCAN is typically 20 to 30% too narrow, by our tests."], "caution": "Some of these results are doubtful; see the notes after them.", "values": {"infrared_active_lines": 17, "strongest_line_cm-1": 288, "its_intensity_km_per_mol": 1861, "total_intensity_km_per_mol": 8800, "highest_polar_longitudinal_frequency_cm-1": 506, "lines": [{"frequency_cm-1": 47, "symmetry": "Eg", "relative_intensity": null, "raman_active": true, "kinetic_energy": "Ba 90%"}, {"frequency_cm-1": 64, "symmetry": "Eu (⊥ c)", "relative_intensity": 4, "raman_active": false, "kinetic_energy": "Ba 71%, Hf 25%"}, {"frequency_cm-1": 72, "symmetry": "A2u (∥ c)", "relative_intensity": 2, "raman_active": false, "kinetic_energy": "Ba 70%, Hf 27%"}, {"frequency_cm-1": 73, "symmetry": "Eu (⊥ c)", "relative_intensity": 0, "raman_active": false, "kinetic_energy": "Ba 93%"}, {"frequency_cm-1": 77, "symmetry": "A2g", "relative_intensity": null, "raman_active": false, "kinetic_energy": "Ba 100%"}, {"frequency_cm-1": 78, "symmetry": "A1g", "relative_intensity": null, "raman_active": true, "kinetic_energy": "Ba 100%"}, {"frequency_cm-1": 79, "symmetry": "Eg", "relative_intensity": null, "raman_active": true, "kinetic_energy": "Ba 100%"}, {"frequency_cm-1": 96, "symmetry": "A2u (∥ c)", "relative_intensity": 2, "raman_active": false, "kinetic_energy": "Ba 98%"}, {"frequency_cm-1": 103, "symmetry": "A1u", "relative_intensity": null, "raman_active": false, "kinetic_energy": "Ba 92%"}, {"frequency_cm-1": 106, "symmetry": "Eu (⊥ c)", "relative_intensity": 0, "raman_active": false, "kinetic_energy": "Ba 65%, Hf 30%"}, {"frequency_cm-1": 112, "symmetry": "Eg", "relative_intensity": null, "raman_active": true, "kinetic_energy": "Ba 97%"}, {"frequency_cm-1": 123, "symmetry": "A2g", "relative_intensity": null, "raman_active": false, "kinetic_energy": "Ba 92%"}, {"frequency_cm-1": 125, "symmetry": "Eu (⊥ c)", "relative_intensity": 46, "raman_active": false, "kinetic_energy": "Ba 42%, Hf 37%, O 21%"}, {"frequency_cm-1": 130, "symmetry": "Eg", "relative_intensity": null, "raman_active": true, "kinetic_energy": "Ba 97%"}, {"frequency_cm-1": 140, "symmetry": "Eu (⊥ c)", "relative_intensity": 39, "raman_active": false, "kinetic_energy": "Ba 50%, O 29%, Hf 21%"}, {"frequency_cm-1": 149, "symmetry": "A1u", "relative_intensity": null, "raman_active": false, "kinetic_energy": "Hf 77%, O 17%", "motion": "shifts HfO₆ groups"}, {"frequency_cm-1": 149, "symmetry": "A2g", "relative_intensity": null, "raman_active": false, "kinetic_energy": "O 88%", "motion": "turns HfO₆ groups"}, {"frequency_cm-1": 177, "symmetry": "A2g", "relative_intensity": null, "raman_active": false, "kinetic_energy": "Ba 93%"}, {"frequency_cm-1": 185, "symmetry": "A2u (∥ c)", "relative_intensity": 38, "raman_active": false, "kinetic_energy": "O 85%", "motion": "bends HfO₆ groups"}, {"frequency_cm-1": 187, "symmetry": "A1g", "relative_intensity": null, "raman_active": true, "kinetic_energy": "O 100%", "motion": "turns HfO₆ groups"}, {"frequency_cm-1": 195, "symmetry": "A2u (∥ c)", "relative_intensity": 51, "raman_active": false, "kinetic_energy": "O 54%, Ba 37%"}, {"frequency_cm-1": 211, "symmetry": "Eg", "relative_intensity": null, "raman_active": true, "kinetic_energy": "O 88%", "motion": "turns HfO₆ groups"}, {"frequency_cm-1": 223, "symmetry": "Eu (⊥ c)", "relative_intensity": 83, "raman_active": false, "kinetic_energy": "O 64%, Hf 32%", "motion": "bends HfO₆ groups"}, {"frequency_cm-1": 228, "symmetry": "Eg", "relative_intensity": null, "raman_active": true, "kinetic_energy": "O 97%", "motion": "turns HfO₆ groups"}, {"frequency_cm-1": 236, "symmetry": "A1u", "relative_intensity": null, "raman_active": false, "kinetic_energy": "O 98%", "motion": "bends HfO₆ groups"}, {"frequency_cm-1": 250, "symmetry": "A2u (∥ c)", "relative_intensity": 80, "raman_active": false, "kinetic_energy": "O 46%, Hf 41%", "motion": "bends HfO₆ groups"}, {"frequency_cm-1": 266, "symmetry": "Eu (⊥ c)", "relative_intensity": 9, "raman_active": false, "kinetic_energy": "O 89%", "motion": "bends HfO₆ groups"}, {"frequency_cm-1": 288, "symmetry": "Eu (⊥ c)", "relative_intensity": 100, "raman_active": false, "kinetic_energy": "O 89%", "motion": "bends HfO₆ groups"}, {"frequency_cm-1": 317, "symmetry": "Eu (⊥ c)", "relative_intensity": 0, "raman_active": false, "kinetic_energy": "O 92%", "motion": "bends HfO₆ groups"}, {"frequency_cm-1": 331, "symmetry": "Eg", "relative_intensity": null, "raman_active": true, "kinetic_energy": "O 99%", "motion": "bends HfO₆ groups"}, {"frequency_cm-1": 335, "symmetry": "A2g", "relative_intensity": null, "raman_active": false, "kinetic_energy": "O 98%", "motion": "bends HfO₆ groups"}, {"frequency_cm-1": 346, "symmetry": "A1u", "relative_intensity": null, "raman_active": false, "kinetic_energy": "O 84%", "motion": "stretches Hf–O antisymmetrically"}, {"frequency_cm-1": 360, "symmetry": "Eu (⊥ c)", "relative_intensity": 1, "raman_active": false, "kinetic_energy": "O 99%", "motion": "stretches Hf–O antisymmetrically"}, {"frequency_cm-1": 362, "symmetry": "A2u (∥ c)", "relative_intensity": 7, "raman_active": false, "kinetic_energy": "O 98%", "motion": "stretches Hf–O antisymmetrically"}, {"frequency_cm-1": 365, "symmetry": "Eg", "relative_intensity": null, "raman_active": true, "kinetic_energy": "O 100%", "motion": "bends HfO₆ groups"}, {"frequency_cm-1": 419, "symmetry": "Eg", "relative_intensity": null, "raman_active": true, "kinetic_energy": "O 100%", "motion": "stretches Hf–O antisymmetrically"}, {"frequency_cm-1": 423, "symmetry": "Eu (⊥ c)", "relative_intensity": 11, "raman_active": false, "kinetic_energy": "O 96%"}, {"frequency_cm-1": 425, "symmetry": "A1g", "relative_intensity": null, "raman_active": true, "kinetic_energy": "O 100%", "motion": "bends HfO₆ groups"}, {"frequency_cm-1": 442, "symmetry": "A1u", "relative_intensity": null, "raman_active": false, "kinetic_energy": "O 100%", "motion": "bends HfO₆ groups"}, {"frequency_cm-1": 448, "symmetry": "Eg", "relative_intensity": null, "raman_active": true, "kinetic_energy": "O 99%", "motion": "stretches Hf–O antisymmetrically"}, {"frequency_cm-1": 576, "symmetry": "A2g", "relative_intensity": null, "raman_active": false, "kinetic_energy": "O 99%", "motion": "stretches Hf–O symmetrically"}, {"frequency_cm-1": 583, "symmetry": "A1g", "relative_intensity": null, "raman_active": true, "kinetic_energy": "O 100%", "motion": "stretches Hf–O symmetrically"}]}, "structure": {"cell": {"a": 10.391, "c": 12.909}, "sites": [["Ba", "6a", 0, 0, 0.25], ["Ba", "18e", 0.3612, 0, 0.25], ["Hf", "6b", 0, 0, 0], ["O", "36f", 0.0229, 0.1762, 0.4043]], "relaxed_in": "r²SCAN", "starting_structure": "a calculated one from the Alexandria database"}, "ground_state": {"method": "r²SCAN", "program": "dft", "energy_above_hull_meV_per_atom": 58, "magnetic_order": "none"}, "notes_on_the_results": {"notes": ["The second strongest line, at 223 cm⁻¹, is 83% as strong as the strongest, so a small error could make them change places.", "The Born charges, as means over directions and each element's atoms, are 2.70 for Ba, 4.87 for Hf and −2.61 for O. A line's dipole needn't follow from the mean Born charges, since their principal values run from 2.04 to 4.15 for Ba and from −3.30 to −2.10 for O."]}, "run_times": {"this_property": ["r²SCAN DFPT Γ-point phonons, permittivity and Born charges with their ground state (22 atoms, 3×3×3 k-mesh, further k-points of its own for the field's response): 9.1 min on 4 vCPUs (AMD EPYC 7R43)."]}}